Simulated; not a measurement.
{"material": "amorphous Al₀.₅Ti₀.₅O₁.₅N₀.₁₇ on monolayer MoS₂", "family": "amorphous insulators on monolayer channels", "design": {"channel": "MoS2", "host": "Ti", "guest": "Al", "share": 0.5, "nitrogen": 0.1}, "what": "band alignment of amorphous Al₀.₅Ti₀.₅O₁.₅N₀.₁₇ and monolayer MoS₂, as the mean of 16 stacks", "method": "A stack is periodic, with one perfect trigonal prismatic sheet of 12 formula units between the two faces of a film of the insulator. The film was melted and quenched alone by the learned potential PET-MAD, with every mass set to 25 u, and four hydrogens on each face, which extra anions balance (two H₂O in an oxide). Restraints kept it within 21 Å, the anions apart, and each hydrogen on an anion near its face. That potential, with D3's dispersion, laid the sheet on the film and set the stack's height. Then r²SCAN+rVV10 relaxed its atoms for up to about eight steps at Γ, and r²SCAN at one other k-point lined up the sheet and the film's middle by the potentials at their atoms. The insulator's edges are medians over 6 cells of the glass alone, which PET-MAD quenched and r²SCAN relaxed. They are from PBE0 with 1/ε∞ of exact exchange, in one snapshot of PET-MAD's zero-point and 300 K vibrations. The sheet is cut from the 2H crystal, as r²SCAN+rVV10 relaxes that. Its edges are the free sheet's in HSE06, each moved as spin–orbit coupling moves r²SCAN's. The code is our DFT code, but for the crystal, the spin–orbit shifts and the glass's ε∞, which are VASP's. The optical permittivity is from r²SCAN in VASP.", "check_against_measurements": {"summary": "This method failed its check, against 20 barriers for holes by photoemission on MoS₂ and WS₂ of one or more layers. A change of insulator was 1.31 eV off (root mean square), where 0.5 was allowed and predicting no change gives 1.28. The values were 1.0 eV off, and the worst, one each of TiO₂ and ZnO, 2.5 eV. Three changes of channel on silica were 0.95 eV off, against 0.57. Six conduction edges by internal photoemission were from 0.4 eV too low to 1.4 eV too high. These figures are from before hydrogen was tethered to the anions in the melt. The channel's gap, which the barrier for electrons subtracts, is unchecked, as are the density, the permittivity and the bonds.", "properties": {}}, "caveats": ["The barriers rest on the dipoles of the film's faces, which the potential and the assumed amount of hydrogen set, and the standard errors leave that out. The potential feels no long-range field, and nothing keeps a film unpolarised. So a stack's barriers are for the film's middle, between faces whose own can differ by 2 eV. An insulator that is grown on a sheet may meet it quite differently, and its screening of the sheet's gap isn't included.", "A stack has a gap if r²SCAN gives it over 0.3 eV at its one k-point. The others are averaged in, and the mean is unsound if they are the majority.", "By our own rule, a cell is partly crystallised if its cations' strongest Bragg peak is over half a perfect crystal's. Glassy ones have 0.15 to 0.4 of it, and some lie between.", "The hybrid's gaps of these glasses can miss those of real films by about 2 eV either way. Silica's is 9.9 eV against a measured 8.9 (Afanas'ev and Stesmans, 2000).", "The quick quench leaves defects in some films, such as molecules of water, or silicon with under four anions."], "against_photoemission": "This very pair wasn't compared. In the check's Al₂O₃ on monolayer MoS₂, the insulator's conduction edge over the channel's valence edge is 0.31 eV above one group's measured value, and the barrier for holes is 0.61 eV below one group's measured value. In the check's Al₂O₃ on multilayer MoS₂, the barrier for holes is within 0.1 eV of the median of 2 series of measurements (whose values span 0.0 eV). In the check's TiO₂ on monolayer MoS₂, the barrier for holes is within 0.1 eV of one group's measured value. In the check's TiO₂ on multilayer MoS₂, the barrier for holes is 2.49 eV above one group's measured value. Those two groups' measurements conflict by about 2.5 eV, once the calculated change with thickness is allowed for. In the check's Al₀.₅₇Hf₀.₄₃O₁.₇₂ on multilayer MoS₂, the barrier for holes is 0.18 eV below one group's measured value. In the check's Al₀.₇₁Hf₀.₂₉O₁.₆₅ on multilayer MoS₂, the barrier for holes is 0.25 eV below one group's measured value. Nitrogen moves the valence edge, and this design may miss by another amount.", "percent_of_stacks_with_a_gap": 100.0, "channel_gap_ev": 2.088, "values": {"electron_barrier_ev": 1.05, "hole_barrier_ev": 1.733, "insulator_gap_ev": 4.871, "density_g_cm3": 3.185, "optical_permittivity": 3.924}, "standard_errors_of_sampling": {"electron_barrier_ev": 0.114, "hole_barrier_ev": 0.086, "insulator_gap_ev": 0.092, "density_g_cm3": 0.039, "optical_permittivity": 0.059}, "standard_deviation_between_stacks_ev": 0.301, "with_the_glass_edges_from": {"r2scan": {"electron_barrier_ev": 0.212, "hole_barrier_ev": 0.831}, "hse06": {"electron_barrier_ev": 0.647, "hole_barrier_ev": 1.463}, "dielectric_dependent_pbe0_at_rest": {"electron_barrier_ev": 1.003, "hole_barrier_ev": 1.859}}, "partly_crystallised_but_counted_with_the_rest": {"stacks": "0 of 16", "cells_of_the_glass": "0 of 6"}, "estimate_for_four_sheets": {"how": "No such stack was calculated. Four free sheets' edges are placed by the potentials at their outermost sheet's atoms, in the monolayer's line-up. They are from a 6×6 k-mesh, which can widen the gap by about 0.1 eV.", "electron_barrier_ev": 1.058, "hole_barrier_ev": 2.273, "channel_gap_ev": 1.541}, "definitions": "The barrier for holes is the channel's valence edge less the insulator's, and that for electrons is the insulator's conduction edge less the channel's. By our own rule, the glass's valence edge passes over one filled level for every 20 anions, which in oxides usually puts it 0.2 to 0.7 eV under the highest, and with nitrogen can put it further. Its conduction edge passes over up to as many empty levels that are spread over fewer than ten atoms.", "run_times": ["r²SCAN and HSE06 on the channel in our DFT code, 2 runs (3 to 12 atoms): 8 to 30 s each on 16 vCPUs (AMD EPYC, Intel Xeon).", "melt, quench and vibrations of the glass with PET-MAD, 6 runs (112 atoms): 2,227 to 2,305 s each on 4 vCPUs (AMD EPYC).", "r²SCAN relaxation of the glass in our DFT code, 6 runs (112 atoms): 220 to 938 s each on 16 vCPUs (AMD EPYC).", "levels of the glass in our DFT code, once with HSE06 and twice with dielectric-dependent PBE0, 6 runs (112 atoms): 280 to 652 s each on 16 vCPUs (AMD EPYC).", "melt and quench of the film with PET-MAD, 16 runs (140 atoms): 2,239 to 4,542 s each on 4 vCPUs (AMD EPYC).", "relaxation of the sheet on the film with PET-MAD and D3, 16 runs (176 atoms): 409 to 1,082 s each on 4 vCPUs (AMD EPYC).", "r²SCAN+rVV10 relaxation of the stack in our DFT code, 16 runs (176 atoms): 71 to 265 s each on 16 vCPUs (AMD EPYC, Intel Xeon)."]}